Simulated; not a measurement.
{"formula": "KYbMo2O8", "space_group": "Pbcn", "property": "orbital make-up of the electronic states", "method": {"name": "r²SCAN, with Löwdin's projections of the states", "program": "our DFT code", "known_error": "In our tests on 61 crystals, our DFT code and VASP agreed within 0.05 eV on a centre and 1 point on a share nine times in ten, but another choice of orbitals often changes a share by 10 to 60% of itself, and typically moves a centre by 0.1 eV, or by 0.3 for an early metal's d and 0.7 for a metal's p."}, "notes": ["Our DFT code projects the states on free atoms' orbitals, made orthogonal by Löwdin's method, and our own script averages over energy, so counts and shares are approximate.", "A shell's centre is the mean energy of the middle 80% of its filled states, over all its element's atoms, and its marks are the means around their 10% and 90% points. Its count includes its share of the bonds, so a formally empty shell has one too.", "What a shell has below the lowest energy that is counted, as in the 2s bands of N, O and F, is left out, so its count can be short.", "Energies are from the valence-band top, and states are counted down to −12 eV, or −17 for K 3p. A shell may have gaps between its marks, so its centre is a mean and needn't be a level. Weight in a distant band can pull a mark far out, and the centre too.", "The shares of the highest filled and the lowest empty state are means over any states that are degenerate with them. Those within 0.3 eV can differ, since a flatter band nearby can outweigh that state.", "The rest of the states lies in shells that aren't named, such as most elements' outer s, or in no orbital, as between the atoms. Most metals' empty p shells aren't projected on, so their neighbours' counts and shares take in part of that weight.", "The d shell of Yb is wide enough to take in part of the neighbours' states, so its weight in the filled states can be too high.", "These states are calculated without spin–orbit coupling, which would split Yb 4f.", "The remaining notes are on the crystal's structure and ground state.", "r²SCAN binds trivalent Yb too weakly, by about 0.6 eV for each Yb atom beyond its usual error, and divalent YbCl₂ by 0.4, in our tests against measurement. It also puts Yb's filled 4f levels too high, which narrows the gap of a compound of divalent Yb or closes it.", "Beside the open 4f shell of trivalent Ce, Eu or Yb, the gap in r²SCAN usually opens at the 4f levels, and was 4 to 8 times too narrow in our tests on five oxides.", "r²SCAN can choose the wrong magnetic order, or give one to a crystal that really has none."], "caution": "The crystal's structure or ground state is in some doubt; see the notes after the results.", "values": {"filled_shells": {"K 3p": {"electrons_per_atom": 6.0, "centre_eV": -11.02, "lower_mark_eV": -11.1, "upper_mark_eV": -11.0}, "Yb 5d": {"electrons_per_atom": 1.1, "centre_eV": -3.3, "lower_mark_eV": -4.8, "upper_mark_eV": -1.1}, "Yb 4f": {"electrons_per_atom": 13.0, "centre_eV": -1.39, "lower_mark_eV": -2.4, "upper_mark_eV": -0.3}, "Mo 4d": {"electrons_per_atom": 3.4, "centre_eV": -4.0, "lower_mark_eV": -4.8, "upper_mark_eV": -2.7}, "O 2p": {"electrons_per_atom": 4.8, "centre_eV": -2.28, "lower_mark_eV": -4.5, "upper_mark_eV": -0.7}}, "shares_within_0.3_eV_of_the_valence_band_top_percent": {"O 2p": 52, "Yb 4f": 46, "the rest": 1}, "shares_within_0.3_eV_of_the_conduction_band_bottom_percent": {"Yb 4f": 93, "O 2p": 5, "Mo 4d": 1, "the rest": 1}, "shares_of_the_highest_filled_state_percent": {"O 2p": 69, "Yb 4f": 29, "Yb 5d": 1, "the rest": 1}, "shares_of_the_lowest_empty_state_percent": {"Yb 4f": 96, "Mo 4d": 2, "O 2p": 1, "the rest": 1}, "other_spins_edge_below_the_valence_band_top_eV": 0.14, "other_spins_edge_above_the_conduction_band_bottom_eV": 2.95, "top_and_bottom_have_opposite_spins": false}, "structure": {"cell": {"a": 5.04, "b": 18.501, "c": 7.825}, "sites": [["K", "4c", 0, 0.2256, 0.25], ["Yb", "4c", 0, 0.996, 0.25], ["Mo", "8d", 0.0219, 0.4006, 0.5105], ["O", "8d", 0.1054, 0.3143, 0.9839], ["O", "8d", 0.2353, 0.4033, 0.3313], ["O", "8d", 0.2428, 0.4077, 0.6887], ["O", "8d", 0.2491, 0.0331, 0.5041]], "relaxed_in": "r²SCAN", "starting_structure": "a measured one from the Crystallography Open Database"}, "ground_state": {"method": "r²SCAN", "program": "our DFT code", "energy_above_hull_meV_per_atom": 0, "magnetic_order": "ferromagnetic", "kind_of_order_is_decided_in_this_method": false}, "notes_on_the_results": {"notes": ["The highest energy at which K 3p holds most of the states is −10.93 eV, and the next band begins 5.50 eV above that.", "The remaining notes are on the crystal's structure and ground state.", "The magnetic order is undecided, since the lowest states are too close to rank with confidence.", "The gap depends on the order: in r²SCAN and on the same k-points, another state, with opposed spins and no net moment, has a gap that is 0.13 eV wider."]}, "run_times": {"this_property": ["Our DFT code, r²SCAN single point with density of states (48 atoms, 72 k-points, 231-point k-mesh for the density of states, spin-polarised): 6.6 min on 16 vCPUs (AMD EPYC)."]}}